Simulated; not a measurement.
{"formula": "Al2O3", "space_group": "C2/m", "property": "point defect", "of": {"defect": "Si on Al's site", "site": ["Al", "4i", 0.0904, 0, 0.2957]}, "method": {"name": "r²SCAN supercell at one k-point, searched from several starting structures in PBEsol, corrected for its size, and set against HSE06's band edges, with the energies of the states that are stable or nearly so from a larger supercell of 190 atoms", "program": "VASP 6.6.1, with our DFT code for the band edges and the permittivity, and pydefect 0.10.1 for the correction", "known_error": "Twenty donors' levels were 0.15 eV from measured ones on average, but the seven deeper than 0.1 eV were 0.4 off and the worst 1.4; formation energies were 0.5 eV off for Schottky and Frenkel pairs, nearly all in halides, and a like calculation of neutral oxygen vacancies was 0.8 eV off; those tests had no larger supercell."}, "notes": ["Only the nearest neighbours are listed, so longer bonds may be left out. An element's sites are numbered in the order in which the structure lists them. HSE06 often makes so wide a gap too narrow, by a few tenths of an eV or, in the widest, by over 2 eV, so levels may lie further from one edge or both than is given, and one just inside the true gap may be missed. The edges' error also passes into the formation energies of charged states, and of those with a shallow or localised carrier.", "The remaining notes are on the crystal's structure and ground state.", "A real form can lie above another if it is made at high pressure or temperature. DFT can also misrank two forms, as r²SCAN puts rutile above anatase, and hcp Co above bcc.", "The gap in r²SCAN is typically 20 to 30% too narrow, by our tests."], "caution": "Some of these results are doubtful; see the notes after them.", "structure": {"cell": {"a": 11.809, "b": 2.91, "c": 5.62, "beta": 104.05}, "sites": [["Al", "4i", 0.0904, 0, 0.2957], ["Al", "4i", 0.342, 0, 0.1828], ["O", "4i", 0.1606, 0, 0.6089], ["O", "4i", 0.1735, 0, 0.067], ["O", "4i", 0.4952, 0, 0.7573]], "relaxed_in": "r²SCAN", "starting_structure": "a measured one from the Crystallography Open Database"}, "values": {"host_band_gap_eV": 6.56, "stable_charges": [1, 0], "further_charges_may_be_stable": true, "transition_levels": [{"charges": "+1/0", "above_valence_band_eV": null, "below_conduction_band_eV": null}], "formation_energy_with_fermi_level_at_valence_band_top_eV": {"+1": -3.48, "0": null, "-1": 8.99}, "formation_energy_with_fermi_level_in_mid_gap_eV": -0.2, "growth_for_these_energies": {"favours_the_defect": "most", "chemical_potentials_from_elements_at_0_K_eV": {"Si": 0.0, "Al": -1.31}, "in_equilibrium_with": ["elemental Si", "solid Al₂SiO₅ from the Materials Project"]}, "unpaired_electrons": {"+1": 0, "0": 1}}, "ground_state": {"method": "r²SCAN", "program": "our DFT code", "energy_above_hull_meV_per_atom": 21, "magnetic_order": "none"}, "notes_on_the_results": {"notes": ["Charges from +1 to −1 were calculated, in a supercell of 100 atoms whose images lie 10.2 Å apart. There, at one mean-value k-point, away from Γ, VASP relaxed 31 defect structures with PBEsol, and then, with r²SCAN, the best at each charge that the defect held. A relaxation stops, often at its first step in the second functional, once it is predicted to gain under 4 meV more in the first or 8 meV in the second, and that gain is counted. One that runs out of steps may have up to 50 meV left. The size correction (after Kumagai and Oba) uses a static permittivity of 8.0 to 8.5 by axis. Each of two sites of Al had its own search through the charges. The numbers here are for the site Al1, on which the defect costs least in r²SCAN, to within 0.05 eV, at a charge of 0.", "Aligned by the mean electrostatic potential, HSE06's valence-band top lies 0.91 eV below r²SCAN's, and its conduction-band bottom 0.09 eV above r²SCAN's, whose gap is 5.56 eV with the supercell's settings. Unless it is said below, a deep level stays put while those edges move, so its depth changes by that edge's shift.", "With r²SCAN, VASP also relaxed the states that are stable or nearly so in a larger supercell, of 190 atoms whose images lie 12.9 Å apart, and corrected them likewise. That changed their energies by −0.02 eV at +1 and −0.02 eV at 0 with the electron trapped. The results include those changes, while the structures, the relaxation that follows a capture and any other state's energy are the first cell's. Counting from the valence-band top, the first cell alone gave (+1/0) at 5.34 eV. Not all of that is settled.", "It isn't known whether the defect can turn negative.", "At a charge of +1, it has 4 O at 1.65 to 1.68 Å, where Al had 4 O at 1.75 to 1.80 Å. At a charge of 0 the defect has the localised electron. 27% of its orbital is on one Si, with 42% in all on three O nearby. The Si's 4 bonds to O, of 1.65 to 1.68 Å, lengthen by between 0.06 and 0.10 Å. The Si moves 0.24 Å relative to those neighbours.", "The following capture's numbers are only for information, and aren't settled, since the energy of one of its two charges isn't. At a charge of 0 the defect can capture a hole from the valence-band top, which frees 5.34 eV. The atoms then move, by 2.4 amu^½ Å in mass-weighted distance, and give 2.70 eV to phonons, so the emission peaks at 2.64 eV. Of that relaxation, 0.44 eV is the correction for the cell's size, mostly for the ions' polarisation beyond it. The motion and its forces are only those within the cell. By the forces that set off that motion, the phonons' mean energy is 81 meV, and so the Huang–Rhys factor is 33. That makes the band 1.10 eV wide at half its height in the cold, and 1.15 eV at 300 K. The two states' parabolas cross 0.65 eV up, which is the classical barrier to capture without light. Any error in HSE06's gap passes into these energies.", "The levels on the other site are only for information, and are from r²SCAN's energies in the first supercell, counted from HSE06's valence-band top. On Al2 it costs 0.88 eV more in mid-gap, and has (+1/0) at 5.51 eV.", "At a charge of 0 the electron is loosely trapped. In our tests such ones came out up to 1.1 eV deeper than in HSE06, so that charge's energy and levels aren't settled.", "These numbers aren't settled, and are only for information. With the Fermi level at the valence-band top, the formation energy came out at 1.85 eV at a charge of 0. A localised carrier's energy is from an orbital of the distorted cell without it, and moves with its band edge from r²SCAN to HSE06. Counted from the valence-band top, the runs put the level (+1/0) at 5.34 eV.", "O₂ is taken as no richer than at 1000 K and 1 bar, and all else is at 0 K. With the Fermi level less than 3.48 eV above the valence-band top its energy is below zero, so it would form until it had pushed the Fermi level back.", "The remaining notes are on the crystal's structure and ground state.", "The crystal lies 21 meV per atom above another structure of this formula, a measured one (COD 2300448) in space group R-3c."]}, "run_times": {"this_property": ["Our DFT code, r²SCAN single point (10 atoms, 96 k-points): 4 s on 4 vCPUs (AMD EPYC 9R45).", "Our DFT code, HSE06 single point with band energies (10 atoms, 80 k-points, bands at 3 k-points): 26 s on 16 vCPUs (AMD EPYC).", "Our DFT code, r²SCAN single point with band energies (10 atoms, 200 k-points, bands at 4 k-points): 7 s on 4 vCPUs (AMD EPYC).", "Our DFT code, r²SCAN DFPT Γ-point phonons, permittivity and Born charges with their ground state (10 atoms, 96 k-points, further k-points of its own for the field's response): 26 s on 4 vCPUs (Intel Xeon 6975P-C).", "pydefect, finite-size charge corrections, 38 runs: 2 to 4 s each on 4 vCPUs, summing to 88 s.", "Its runs, timed or not, include those on the perfect crystal, and any on an element, but not those behind its hull of competing phases."]}}